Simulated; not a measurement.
{"formula": "VSb3Se8", "space_group": "R-3m", "property": "lattice thermal conductivity", "of": {"temperature_K": 600}, "method": {"name": "the phonons' Boltzmann equation with three-phonon, four-phonon and isotope scattering but none by electrons or spins, and wave-like tunnelling between branches, on forces from r²SCAN+rVV10", "program": "The DFT code, phono3py 4.13 and FourPhonon 1.3, with our own scripts for the force constants", "known_error": "In our test on six metals, against the lattice's part in published calculations that have the electrons' scattering, three came within 15% and three were about 2 to 4 times too high, and four carbides and nitrides that we checked for their high values were 4 to 9 times too high."}, "notes": ["The crystal is taken as perfectly ordered, and any mixing of its elements on one kind of site, as in a solid solution, would usually lower the conductivity, and greatly if their masses differ widely.", "The conductivity is a mean over directions, for the perfect lattice as it is at 0 K, whether or not that survives to this temperature.", "The force constants were fitted to the forces in 90 randomly displaced supercells, without the long-range forces of Born charges, which need a gap.", "Across weak bonds the value is the least sure: in three layered crystals, other random supercells moved it by 11 to 24%, and the ratio of the best direction to the worst by up to 37%.", "The forces are those of the ferromagnetic state that was calculated, at 0 K. Heat that the spins carry is left out, and so is their scattering of phonons. That scattering would lower the lattice's part, above all where the spins are disordered.", "The strongest bonds set the cubic forces' share, which says little of a loosely held atom.", "The carriers' medians are weighted by the heat that each mode carries, and that of the free path needn't be the product of the other two. These medians follow whichever modes still carry the heat, so more scattering can raise them.", "The carriers' speed along a direction is only its part that way, and the figures that name no direction are of the mean.", "Branches are counted from the lowest at each wavevector.", "The phonons' mesh has 729 wavevectors, and a listed mode's share of the heat is that of all its equivalent wavevectors together. The modes nearest Γ also stand for the longer waves that the mesh misses, so their shares, and those of the lowest frequencies, depend on the mesh.", "Tunnelling between branches is in the conductivity, and is left out of the shares of the heat and of the medians.", "An element's sites are numbered in the order in which the structure lists them.", "The heat capacity and the diffusivity too are the vibrations' alone.", "The supercells' electrons are smeared by 0.2 eV, which weakens any anomaly that comes from the Fermi surface.", "Wavevectors q are in the reciprocal axes of the conventional cell.", "The values leave out spin–orbit coupling.", "The remaining notes are on the crystal's structure and ground state.", "Without a U, r²SCAN+rVV10 can turn an insulating sulfide or selenide with moments into a metal, as r²SCAN did GaV₄S₈ in our tests, though most such metals had no gap in HSE06 either.", "r²SCAN+rVV10 can give a metal moments that are too large, or that the real one lacks, and can choose the wrong order."], "structure": {"cell": {"a": 7.594, "c": 18.544}, "sites": [["V", "3a", 0, 0, 0], ["Sb", "9e", 0.5, 0, 0], ["Se", "6c", 0, 0, 0.2431], ["Se", "18h", 0.1565, 0.8435, 0.0812]], "relaxed_in": "r²SCAN+rVV10", "starting_structure": "a calculated one from the Alexandria database"}, "values": {"conductivity_W_per_m_K": 3.0, "conductivity_by_axis_W_per_m_K": {"a": 4.2, "b": 4.2, "c": 0.73}, "isotopically_pure_conductivity_W_per_m_K": 3.0, "conductivity_in_100_nm_grains_W_per_m_K": 2.1, "conductivity_by_axis_within_one_100_nm_grain_W_per_m_K": {"a": 3.0, "b": 3.0, "c": 0.45}, "frequency_below_which_heat_is_carried_in_100_nm_grains_cm-1": {"50%": 45, "90%": 95}, "percent_of_heat_by_the_lowest_three_branches_in_100_nm_grains": 61, "lattice_thermal_diffusivity_mm2_per_s": 1.9, "isochoric_heat_capacity_MJ_per_m3_K": 1.59, "heat_carriers": {"median_free_path_nm": 28, "median_speed_km_per_s": 2.3, "median_lifetime_ps": 11, "percent_of_heat_capacity_that_carries_half_the_heat": 1.6}, "heat_carriers_along_the_best_direction": {"median_speed_km_per_s": 1.9, "median_lifetime_ps": 9.8, "percent_of_heat_capacity_that_carries_half_the_heat": 0.99}, "heat_carriers_along_the_worst_direction": {"median_speed_km_per_s": 1.2, "median_lifetime_ps": 32, "percent_of_heat_capacity_that_carries_half_the_heat": 0.17}, "frequency_below_which_heat_is_carried_cm-1": {"50%": 39, "90%": 88}, "percent_of_heat_by_frequency_cm-1": {"0 to 20": 13, "20 to 40": 38, "40 to 60": 20, "60 to 80": 15, "80 to 100": 8, "100 to 120": 3, "over 120": 3}, "percent_of_heat_by_branch": {"1": 17, "2": 23, "3": 30, "4": 2, "5": 8, "6": 3, "7 to 36": 17}, "modes_that_carry_the_most_heat": [{"branch": 3, "at": "q = (1/9, 0, 0)", "equivalent_wavevectors": 6, "frequency_cm-1": 25, "speed_km_per_s": 4.3, "lifetime_ps": 46, "percent_of_heat": 5.6}, {"branch": 3, "at": "q = (0, 1/9, 1/3)", "equivalent_wavevectors": 6, "frequency_cm-1": 25, "speed_km_per_s": 3.9, "lifetime_ps": 38, "percent_of_heat": 3.7}, {"branch": 3, "at": "q = (1/9, 0, 1/3)", "equivalent_wavevectors": 6, "frequency_cm-1": 27, "speed_km_per_s": 4.1, "lifetime_ps": 33, "percent_of_heat": 3.4}, {"branch": 2, "at": "q = (1/9, 0, 0)", "equivalent_wavevectors": 6, "frequency_cm-1": 15, "speed_km_per_s": 2.6, "lifetime_ps": 70, "percent_of_heat": 3.0}, {"branch": 3, "at": "q = (1/9, 1/9, 1/3)", "equivalent_wavevectors": 12, "frequency_cm-1": 43, "speed_km_per_s": 3.9, "lifetime_ps": 12, "percent_of_heat": 1.8}, {"branch": 2, "at": "q = (1/9, 0, 1/3)", "equivalent_wavevectors": 6, "frequency_cm-1": 15, "speed_km_per_s": 2.3, "lifetime_ps": 51, "percent_of_heat": 1.7}, {"branch": 2, "at": "q = (1/9, 1/9, 1/3)", "equivalent_wavevectors": 12, "frequency_cm-1": 26, "speed_km_per_s": 2.5, "lifetime_ps": 23, "percent_of_heat": 1.5}, {"branch": 2, "at": "q = (0, 1/9, 1/3)", "equivalent_wavevectors": 6, "frequency_cm-1": 18, "speed_km_per_s": 2.4, "lifetime_ps": 37, "percent_of_heat": 1.4}], "heat_capacity_weighted_anharmonic_linewidth_percent_of_frequency": 3.0, "cubic_forces_at_classical_thermal_displacements_percent_of_harmonic": 25, "four_phonon_percent_of_heat_carrying_phonons_scattering": 10, "tunnelling_percent_of_conductivity": 5}, "ground_state": {"method": "r²SCAN+rVV10", "program": "dft", "energy_above_hull_meV_per_atom": 8, "magnetic_order": "ferromagnetic"}, "notes_on_the_results": {"notes": ["In r²SCAN+rVV10 the crystal has no gap, or one of under 0.1 eV. Heat that electrons carry, which is most of a good metal's, is left out, and so is their scattering of phonons. In our test, InAs, InSb and black phosphorus, whose calculated gaps are under 0.1 eV, came within 13% of their measured conductivities. Cu, TiC and θ-TaN came within 15% of the lattice's part in published calculations that have that scattering, but W was 4 times as high. Al was about 2 to 3.5 times as high as published even without it. TiN, HfN, TaC and NbC, which were checked for their high values, were 4 to 9 times as high as published lattice parts.", "The conductivity would be 12% higher without four-phonon scattering, and 5% lower in the relaxation-time approximation.", "Our own correction for the longest sound waves, which phono3py's mesh samples poorly, gives 9% of the conductivity.", "The grains' walls are taken to scatter every phonon. The conductivity in grains includes 0.16 W/(m K) of tunnelling, which was calculated again with the walls' scattering added to the modes' widths. The values by axis within one grain include tunnelling.", "Tunnelling isn't calculated again for the mean values without four-phonon scattering and with one isotope of each element, but is held at 0.16 W/(m K).", "By the fitted force constants, the lowest optical mode at Γ is 53 cm⁻¹, with 59% of its kinetic energy on Sb and 41% on Se (33% on Se2); and the lowest mode of the waves that double the cell, at q = (0, 0, 3/2), is 22 cm⁻¹, moving the atoms mostly perpendicular to c, with 58% of its kinetic energy on Se (43% on Se2 and 15% on Se1) and 37% on Sb. Under 40 cm⁻¹ the fit can be off by tens of cm⁻¹, and can hide a weak instability. A mode can be low because its atoms are heavy, so these shares needn't show which atom is held most loosely.", "A separate calculation of its harmonic spectrum, by frozen waves, found no imaginary mode at its own wavevectors."]}, "run_times": {"this_property": ["Drawing of randomly displaced supercells: 1 s on 4 vCPUs (Intel Xeon).", "r²SCAN+rVV10 single point, 94 runs (spin-polarised): from 31 s (36 atoms, 24 k-points) to 4.8 min (60 atoms, 40 k-points) on 16 vCPUs (AMD EPYC), summing to 2.7 h.", "phono3py and FourPhonon, phonon Boltzmann transport with three-phonon scattering and randomly sampled four-phonon processes, after a fit of force constants to given forces (12 atoms, 729 three-phonon q-points): 3.6 min on 16 vCPUs (AMD EPYC).", "Together these used 45 vCPU-hours."]}}